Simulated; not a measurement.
{"formula": "Ba2SrNbO6", "space_group": "C2/m", "property": "Bader charges", "method": {"name": "r²SCAN, with Bader's analysis of the density", "program": "our DFT code", "known_error": "In our tests on over 100 crystals, our DFT code's and VASP's mean charges of an element differed by 0.01 e in the median, and by about 0.3 e at most, in perchlorates, where our DFT code's match a calculation with all the electrons."}, "notes": ["A Bader charge is not an oxidation state: in a salt it's usually smaller, and in an alloy it also counts how the atoms share the space.", "Our own script averages the atoms' charges, and gives any maximum of the density on a bond between two like atoms of a non-metal or metalloid to those atoms.", "Electrons between the atoms, as in an electride, count as an atom's unless the density has a maximum there.", "The remaining notes are on the crystal's structure and ground state.", "r²SCAN can give a metal moments that are too large, or that the real one lacks, and can choose the wrong order."], "caution": "The crystal's structure or ground state is in some doubt; see the notes after the results.", "structure": {"cell": {"a": 10.529, "b": 6.097, "c": 6.206, "beta": 124.59}, "sites": [["Ba", "4i", 0.2456, 0, 0.7343], ["Sr", "2a", 0, 0, 0], ["Nb", "2d", 0, 0.5, 0.5], ["O", "4i", 0.2792, 0, 0.1958], ["O", "8j", 0.0485, 0.2708, 0.3282]], "relaxed_in": "r²SCAN", "starting_structure": "a calculated one from the Alexandria database"}, "values": {"mean_charges_e": {"Ba": 1.59, "Sr": 1.59, "Nb": 2.86, "O": -1.27}, "mean_basin_volumes_Å3": {"Ba": 24.2, "Sr": 15.8, "Nb": 8.8, "O": 15.2}}, "ground_state": {"method": "r²SCAN", "program": "our DFT code", "energy_above_hull_meV_per_atom": 93, "magnetic_order": "ferromagnetic", "kind_of_order_is_decided_in_this_method": false}, "notes_on_the_results": {"notes": ["The remaining notes are on the crystal's structure and ground state.", "The magnetic order is undecided, since the lowest states are too close to rank with confidence.", "The crystal's carriers and moments are those of holes in its anions' p bands. A functional without exact exchange spreads such holes too far, and so can a hybrid on the same symmetric structure. A real crystal would probably trap them, on single anions or in bonds between two, and not be a magnetic metal."]}, "run_times": {"this_property": ["Our DFT code, r²SCAN single point with Bader charges (10 atoms, 8×8×8 k-mesh, spin-polarised): 37 s on 16 vCPUs (AMD EPYC)."]}}